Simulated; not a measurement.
{"formula": "Ca4RhZn", "space_group": "C2/c", "property": "Bader charges", "method": {"name": "r²SCAN, with Bader's analysis of the density", "program": "our DFT code", "known_error": "In our tests on over 100 crystals, our DFT code's and VASP's mean charges of an element differed by 0.01 e in the median, and by about 0.3 e at most, in perchlorates, where our DFT code's match a calculation with all the electrons."}, "notes": ["A Bader charge is not an oxidation state: in a salt it's usually smaller, and in an alloy it also counts how the atoms share the space.", "Our own script averages the atoms' charges, and gives any maximum of the density on a bond between two like atoms of a non-metal or metalloid to those atoms.", "Electrons between the atoms, as in an electride, count as an atom's unless the density has a maximum there."], "structure": {"cell": {"a": 9.269, "b": 13.642, "c": 6.419, "beta": 120.44}, "sites": [["Ca", "8f", 0.1161, 0.1705, 0.0847], ["Ca", "8f", 0.2115, 0.4364, 0.2925], ["Rh", "4e", 0, 0.0009, 0.25], ["Zn", "4e", 0, 0.6359, 0.25]], "relaxed_in": "r²SCAN", "starting_structure": "a calculated one from the Alexandria database"}, "values": {"mean_charges_e": {"Ca": 1.16, "Rh": -2.35, "Zn": -2.3}, "mean_basin_volumes_Å3": {"Ca": 19.2, "Rh": 41.5, "Zn": 56.5}}, "ground_state": {"method": "r²SCAN", "program": "our DFT code", "energy_above_hull_meV_per_atom": 24, "magnetic_order": "none"}, "run_times": {"this_property": ["Our DFT code, r²SCAN single point with Bader charges (12 atoms, 288 k-points): 18 s on 16 vCPUs (AMD EPYC)."]}}